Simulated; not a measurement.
{"formula": "YAu3Zn3", "space_group": "R-3", "property": "Mössbauer parameters", "of": {"nucleus": "197Au"}, "method": {"name": "r²SCAN", "program": "dft", "known_error": "Those of linear gold(I) were 11 to 38% too small, and those of square-planar gold(III) up to 1.9 mm/s off, most of all where the measured one is near zero."}, "notes": ["Spin–orbit coupling is left out, which can move the gradients at and beside Au. In our tests it moved some heavy elements' by next to nothing, and Bi's in Bi₂Se₃ by over half.", "The line was fitted to shifts from −1.47 to +2.45 mm/s, so one outside that range may be further off."], "structure": {"cell": {"a": 6.94, "c": 18.625}, "sites": [["Y", "6c", 0, 0, 0.1616], ["Au", "18f", 0.0036, 0.243, 0.5691], ["Zn", "18f", 0.0196, 0.4176, 0.374]], "relaxed_in": "r²SCAN", "starting_structure": "a calculated one from the Alexandria database"}, "values": {"sites": {"Au": {"isomer_shift_mm_per_s": null, "quadrupole_splitting_mm_per_s": 1.72, "Vzz_1e21_V_per_m2": 16.2, "asymmetry": 0.04, "Vzz_axis": "at 33° to its shortest bond (to Zn)"}}}, "ground_state": {"method": "r²SCAN", "program": "dft", "energy_above_hull_meV_per_atom": 74, "magnetic_order": "none"}, "notes_on_the_results": {"notes": ["The parameters are for atoms at rest. Velocities are for the γ ray of 77.3 keV. The splitting has the sign of eQVzz, for the ground level's tabulated quadrupole moment Q of +547 mb (Stone, IAEA, INDC(NDS)-0833, 2021).", "At Au the isomer shift comes out as +3.85 mm/s.", "By Löwdin's projections in the DFT code, Au's d orbitals hold 9.70 electrons, and dxy + dx²−y² − (dxz + dyz)/2 − dz² is −0.01, with z along the axis of Vzz. These counts move charge from anions to cations, so they compare only between sites with like neighbours, and to about 0.03 electron. A positive imbalance makes Vzz more positive, but uneven p orbitals, which aren't counted, often outweigh it.", "The isomer shift is against a source in Pt, from the density at the nucleus by a straight line that is fitted to the measured shifts of 12 sites. It misses those by nearly a fifth of their range, so the shift isn't given as a value."]}, "run_times": {"this_property": ["r²SCAN single point with electric field gradients (14 atoms, 9×9×9 k-mesh): 91 s on 4 vCPUs (Intel Xeon).", "r²SCAN single point with electric field gradients on a coarser k-mesh as a check (14 atoms, 7×7×7 k-mesh): 24 s on 4 vCPUs (Intel Xeon).", "r²SCAN single point (14 atoms, 7×7×7 k-mesh): 10 s on 16 vCPUs (AMD EPYC).", "Together these used 10 vCPU-minutes."]}}